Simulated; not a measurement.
{"formula": "BaMnRhAs2", "space_group": "I-4m2", "property": "altermagnetism and spin splitting", "method": {"name": "r²SCAN", "program": "dft", "known_error": "Its classing of a given order agreed with a second analysis for all 137 antiferromagnets in our tests, so it is as sure as the calculated order and structure."}, "notes": ["In the calculated order, spins are opposed in half of the Mn–Mn pairs at 4.10 Å and in all at 5.80 Å. The real crystal's pattern can be another.", "The remaining notes are on the crystal's structure and ground state.", "r²SCAN can give a metal moments that are too large, or that the real one lacks, and can choose the wrong order."], "caution": "The crystal's structure or ground state is in some doubt; see the notes after the results.", "structure": {"cell": {"a": 4.103, "c": 12.96}, "sites": [["Ba", "2a", 0, 0, 0], ["Mn", "2c", 0, 0.5, 0.25], ["Rh", "2d", 0, 0.5, 0.75], ["As", "4e", 0, 0, 0.3577]], "relaxed_in": "r²SCAN", "starting_structure": "a calculated one from the Open Quantum Materials Database"}, "values": {"is_altermagnet": false, "largest_spin_moment_within_a_sphere_μB": 3.56}, "ground_state": {"method": "r²SCAN", "program": "dft", "energy_above_hull_meV_per_atom": 79, "magnetic_order": "antiferromagnetic"}, "notes_on_the_results": {"notes": ["It isn't an altermagnet, since a translation takes one spin's atoms to the other's, which makes the two spins' bands the same at every k-point. None of the orders that were searched is one.", "The remaining notes are on the crystal's structure and ground state.", "In its magnetic order, a distortion strains the crystal by up to 0.4% and shifts atoms by up to 0.02 Å, which is averaged out in the structure that is given."]}}